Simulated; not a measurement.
{"formula": "SrCF", "space_group": "C2/m", "property": "band gap under pressure", "method": {"name": "r²SCAN, from cells of slightly less and more volume with the shape and atoms relaxed, at 0 K", "program": "dft", "known_error": "In our tests of r²SCAN on nine mostly stiff crystals without moments, the gap's dE/d ln V was on average 1.0 eV from the measured one and its dE/dP 7 meV per GPa, though a soft crystal's error per GPa can be many times that."}, "notes": ["The remaining notes are on the crystal's structure and ground state.", "The gap in r²SCAN is typically 20 to 30% too narrow, by our tests."], "values": {"gap_slope_with_pressure_meV_per_GPa": -81.5, "gap_slope_with_log_volume_eV": 4.6, "least_direct_gap_slope_with_log_volume_eV": 3.55, "hydrostatic_bulk_modulus_GPa": 56.4}, "structure": {"cell": {"a": 7.198, "b": 4.097, "c": 7.235, "beta": 95.52}, "sites": [["Sr", "4i", 0.1469, 0, 0.2676], ["C", "4i", 0.453, 0, 0.0682], ["F", "4i", 0.1775, 0, 0.613]], "relaxed_in": "r²SCAN", "starting_structure": "a calculated one from the Alexandria database"}, "ground_state": {"method": "r²SCAN", "program": "dft", "energy_above_hull_meV_per_atom": 16, "band_gap_eV": 3.97, "magnetic_order": "none"}, "notes_on_the_results": {"notes": ["With 2% less and more volume (steps of 0.02 in ln V), and the shape and atoms relaxed, the pressure changes by +1.18 and −1.08 GPa, which is a bulk modulus of 56.4 GPa. Each 1% of volume changes a by 0.28%, b by 0.36% and c by 0.34%, and the angles too.", "The r²SCAN gap changes by −94 meV when squeezed and by +90 meV when stretched, so dE/d ln V is 4.60 eV and dE/dP is −81.5 meV per GPa.", "The least direct gap changes by −72 meV when squeezed and by +70 meV when stretched, so its dE/d ln V is 3.55 eV and its dE/dP is −62.9 meV per GPa."]}, "run_times": {"this_property": ["r²SCAN relaxation in a fixed cell, 7 runs (6 atoms, 405 k-points): from 8 s (3 steps) to 11 s (5 steps) on 16 vCPUs (AMD EPYC), summing to 66 s.", "r²SCAN single point with band energies, 3 runs (6 atoms, 96 k-points, bands at 64 k-points): 8 s each on 4 vCPUs (AMD EPYC), summing to 24 s.", "Together these used 19 vCPU-minutes."]}}